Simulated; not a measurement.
{"guest": "H", "face": "Al(111)", "about": "H in place of Al, from the face inwards. That bears on whether it gathers at the face of a growing film of Al, or is buried in it.", "method": "Plane-wave PAW DFT in VASP 6.6.1, with its usual datasets at 450 eV. rev-vdW-DF2 made the structures, from the proposals of the learned potential PET-MAD. RPBE, BEEF-vdW and r²SCAN+rVV10 are single points on those, with all lengths scaled to each one's own lattice. The face is an ideal one, in a small cell with no other defect, and energies are electronic unless they say otherwise. The slab is Al42, 11.7 Å thick with its lowest 14 atoms held, in a cell of 0.49 nm² by 25.2 Å. Its k-mesh is 3×3 for structures and 7×7 for energies, which are extrapolated from a Gaussian smearing of 0.2 eV, and have a dipole correction. The slab's runs have no spin, and each state was tested for a magnet from one start in rev-vdW-DF2. Against rev-vdW-DF2's, lengths are +0.6% in RPBE, -0.4% in BEEF-vdW, -1.3% in r²SCAN+rVV10. The guest is counted from ½ H2, in the gas, and the atom that it replaces from solid Al.", "search": "One Al atom was replaced in each of 3 of its planes. At each site, PET-MAD relaxed 32 starts up to 1.5 Å off the site, and DFT the lowest one or two that stayed within 2.4 Å of it and left the other atoms on theirs. Any structure in which whole planes of the film had slid was set aside, even if lower, since these values are for the unfaulted film. The guest may be lower between the atoms, on top of the face, or where a neighbour has filled the site, none of which is sought here, and nor is any barrier.", "known_errors": ["Our check against measurements, mostly quoted ones, had only lone atoms in pure metals, with no halogen and only two on a lattice site. It added the interstitials' zero-point energies. For the deepest H's energy against the enthalpy of solution in the bulk, in 14 cases (H), rev-vdW-DF2 was off by a mean 0.11 eV (24% of their mean size), and by 21% in the changes between them, which met our mark. The first figure is 42% in RPBE, 52% in BEEF-vdW and 23% in r²SCAN+rVV10. For the face's state against the deepest, beside the enthalpy of segregation, in 15 cases (C, S, Si and H), rev-vdW-DF2 was off by a mean 0.29 eV (23% of their mean size), and by 56% in the changes between them, which missed our mark. The first figure is 25% in RPBE, 25% in BEEF-vdW and 30% in r²SCAN+rVV10. Those on a lattice site were off by 0.70 eV (50%) and 0.75 eV (79%), against measurements that we had marked beforehand as weak.", "In random samples, the differences between a case's states and tops moved by a mean 0.01 eV (1% of their mean size) and at most 0.10 eV, in 174 cases, with two more k-points each way in rev-vdW-DF2. Lone atoms' formation energies then moved by a mean 0.01 eV (1% of their mean size) and at most 0.14 eV, in 171 cases. The Bader charges' grid wasn't tested.", "Our DFT code, a second code with its own datasets, differed on the energies between states and tops by a mean 0.02 eV (1% of their mean size) and at most 0.14 eV, in 122 cases, and in r²SCAN+rVV10 by a mean 0.02 eV (1% of their mean size) and at most 0.15 eV, in 122 cases. It didn't repeat the formation energies.", "On lattice sites, a larger slab moved those differences in rev-vdW-DF2 by a mean 0.11 eV (13% of their mean size) and at most 0.53 eV, in 18 cases, and the formation energies by a mean 0.09 eV (5% of their mean size) and at most 0.59 eV, in 20 cases.", "Between the atoms, a larger slab moved those differences in rev-vdW-DF2 by a mean 0.08 eV (4% of their mean size) and at most 0.37 eV, in 9 cases, and the formation energies by a mean 0.05 eV (4% of their mean size) and at most 0.20 eV, in 9 cases.", "With three times the starts, on the same potential, 1 of 119 states and 1 of 15 tops were new or over 0.05 eV lower."], "sites": [{"site_under_the_outermost_atoms_Å": 0.0, "the_guest_lies": "at the side of the vacancy, whose own cost these energies include", "formation_energy_eV": {"rev-vdW-DF2": 0.4, "RPBE": 0.58, "BEEF-vdW": 0.54, "r²SCAN+rVV10": 0.51, "range": "0.18 eV, 35% of their mean size", "signs": "agree"}, "energy_over_that_at_4.7_Å_eV": {"rev-vdW-DF2": -0.5, "RPBE": -0.51, "BEEF-vdW": -0.66, "r²SCAN+rVV10": -0.6, "range": "0.16 eV, 28% of their mean size", "signs": "agree"}, "in_rev-vdW-DF2": {"move_off_the_site_Å": 2.1, "height_over_the_clean_face's_outermost_atoms_Å": 0.89, "nearest_neighbours_Å": {"Al": [1.77, 1.8]}, "bader_charge_e": -0.81, "largest_move_of_a_film_atom_Å": 0.17, "it_and_its_neighbours_Å": "H 0.00 0.00 0.89; Al 0.69 1.35 -0.04; Al 0.24 -1.54 -0.01"}}, {"site_under_the_outermost_atoms_Å": 2.4, "the_guest_lies": "at the side of the vacancy, whose own cost these energies include", "formation_energy_eV": {"rev-vdW-DF2": 0.95, "RPBE": 1.17, "BEEF-vdW": 1.24, "r²SCAN+rVV10": 1.18, "range": "0.29 eV, 26% of their mean size", "signs": "agree"}, "energy_over_that_at_4.7_Å_eV": {"rev-vdW-DF2": 0.05, "RPBE": 0.07, "BEEF-vdW": 0.05, "r²SCAN+rVV10": 0.07, "range": "0.02 eV, of values near zero", "signs": "agree"}, "in_rev-vdW-DF2": {"move_off_the_site_Å": 1.72, "height_over_the_clean_face's_outermost_atoms_Å": -1.66, "nearest_neighbours_Å": {"Al": [1.83, 1.87, 1.89]}, "bader_charge_e": -0.92, "largest_move_of_a_film_atom_Å": 0.21, "it_and_its_neighbours_Å": "H 0.00 0.00 -1.66; Al -0.01 0.00 0.18; Al 1.08 1.34 -2.40; Al -1.70 0.36 -2.40"}}, {"site_under_the_outermost_atoms_Å": 4.7, "the_guest_lies": "at the side of the vacancy, whose own cost these energies include", "formation_energy_eV": {"rev-vdW-DF2": 0.9, "RPBE": 1.09, "BEEF-vdW": 1.19, "r²SCAN+rVV10": 1.11, "range": "0.29 eV, 27% of their mean size", "signs": "agree"}, "in_rev-vdW-DF2": {"move_off_the_site_Å": 1.46, "height_over_the_clean_face's_outermost_atoms_Å": -3.24, "nearest_neighbours_Å": {"Al": [1.85, 1.85, 1.85]}, "bader_charge_e": -0.94, "largest_move_of_a_film_atom_Å": 0.1, "it_and_its_neighbours_Å": "H 0.00 0.00 -3.24; Al -0.56 1.59 -2.48; Al 1.65 -0.30 -2.47; Al -1.09 -1.28 -2.47"}}], "run_times": ["rev-vdW-DF2 single points on a crystal at several volumes in VASP (1 atoms): 364 s on 16 vCPUs (AMD EPYC).", "RPBE single points on a crystal at several volumes in VASP (1 atoms): 19 s on 16 vCPUs (AMD EPYC).", "BEEF-vdW single points on a crystal at several volumes in VASP (1 atoms): 347 s on 16 vCPUs (AMD EPYC).", "r²SCAN+rVV10 single points on a crystal at several volumes in VASP (1 atoms): 100 s on 16 vCPUs (AMD EPYC).", "a search with the learned potential PET-MAD, 4 runs (42 atoms): 40 to 54 s each on 16 vCPUs (AMD EPYC, Intel Xeon).", "rev-vdW-DF2 relaxation of a slab in VASP, with the learned potential PET-MAD choosing the steps, 7 runs (42 atoms): 186 to 358 s each on 16 vCPUs (AMD EPYC).", "rev-vdW-DF2 single point on a slab in VASP, with Bader's charges by critic2, 5 runs (42 atoms): 277 to 492 s each on 16 vCPUs (AMD EPYC, Intel Xeon).", "RPBE, BEEF-vdW and r²SCAN+rVV10 single points on a slab in VASP, 4 runs (42 atoms): 924 to 1,724 s each on 16 vCPUs (AMD EPYC).", "rev-vdW-DF2 test for spin in VASP, 4 runs (42 atoms): 382 to 2,004 s each on 16 vCPUs (AMD EPYC, Intel Xeon).", "rev-vdW-DF2 relaxation of a molecule, and its single points in four functionals, in VASP (2 atoms): 132 s on 16 vCPUs (AMD EPYC)."]}